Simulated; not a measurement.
{"formula": "PbTeO3", "space_group": "P4_1", "property": "point defect", "of": {"defect": "interstitial Pb"}, "method": {"name": "r²SCAN supercell at one k-point, searched from several starting structures in PBEsol, relaxed in VASP, given its energies by single points in our DFT code, corrected for its size, and set against HSE06's band edges", "program": "VASP 6.6.1 for the supercells' structures, with our DFT code for their energies, our DFT code for the band edges and the permittivity, and pydefect 0.10.1 for the correction", "known_error": "This sort of defect wasn't checked systematically, but donors' levels deeper than 0.1 eV were 0.4 eV from measured ones on average, and anion vacancies' 0.6 eV; formation energies were 0.5 eV off for Schottky and Frenkel pairs, nearly all in halides, and a like calculation of neutral oxygen vacancies was 0.8 eV off. All those tests but the oxygen vacancies' had VASP's energies for the supercells, and not our DFT code's. The cells weren't relaxed again in our DFT code, which would usually change the energies only slightly. A capture's relaxation and emission peak are more sensitive to that."}, "notes": ["Charges from +4 to −2 were calculated, in a supercell of 80 atoms whose images lie 10.7 Å apart. There, at one mean-value k-point, away from Γ, VASP relaxed 18 defect structures with PBEsol, and then, with r²SCAN, the best at each charge that the defect held. A relaxation stops, often at its first step in the second functional, once it is predicted to gain under 4 meV more in the first or 8 meV in the second, and that gain is counted. One that runs out of steps may have up to 50 meV left. The size correction (after Kumagai and Oba) uses a static permittivity of 22 to 28 by axis.", "The remaining notes are on the crystal's structure and ground state.", "The gap in r²SCAN is typically 20 to 30% too narrow, by our tests.", "With spin–orbit coupling a gap in r²SCAN is usually too narrow, so it needn't be nearer the real one than the gap without."], "caution": "Some of these results are doubtful; see the notes after them.", "values": {"host_band_gap_eV": 3.82, "stable_charges": null, "transition_levels": [{"charges": "+4/+2", "above_valence_band_eV": 1.11, "below_conduction_band_eV": 2.71}, {"charges": "+2/0", "above_valence_band_eV": null, "below_conduction_band_eV": null}, {"charges": "0/-1", "above_valence_band_eV": null, "below_conduction_band_eV": null}, {"charges": "-1/-2", "above_valence_band_eV": 3.42, "below_conduction_band_eV": 0.41}], "formation_energy_with_fermi_level_at_valence_band_top_eV": {"+4": -3.92, "+3": -2.52, "+2": -1.69, "+1": null, "0": null, "-1": null, "-2": null}, "formation_energy_with_fermi_level_in_mid_gap_eV": 2.14, "growth_for_these_energies": {"favours_the_defect": "most", "chemical_potentials_from_elements_at_0_K_eV": {"Pb": -0.83}, "in_equilibrium_with": ["solid Pb₃O₂(TeO₃) (structure by analogy)", "solid PbTe from the Materials Project"]}, "opposite_growth": {"chemical_potentials_from_elements_at_0_K_eV": {"Pb": -1.45}, "in_equilibrium_with": ["solid Pb₂Te₃O₈ from the Materials Project", "solid Pb₂TeO₅ from the Materials Project"], "adds_to_formation_energy_eV": 0.61}, "unpaired_electrons": {"+4": 0, "+2": 0, "0": null, "-1": null, "-2": null}, "capture_of_a_carrier": {"charge_before": 4, "captures": "electron", "zero_phonon_line_eV": 2.43, "relaxation_energy_eV": 1.17, "mean_phonon_energy_meV": 54, "huang_rhys_factor": null, "classical_barrier_to_nonradiative_capture_eV": 0.34, "emission_peak_if_radiative_eV": 1.26, "emission_width_at_300_K_eV": 0.67}}, "structure": {"cell": {"a": 5.363, "c": 11.998}, "sites": [["Pb", "4a", 0.2442, 0.2441, 0], ["Te", "4a", 0.2497, 0.2562, 0.4913], ["O", "4a", 0.018, 0.6143, 0.3387], ["O", "4a", 0.0634, 0.8801, 0.9521], ["O", "4a", 0.1215, 0.4773, 0.5976]], "relaxed_in": "r²SCAN", "starting_structure": "a calculated one from the Materials Project"}, "ground_state": {"method": "r²SCAN", "program": "our DFT code", "energy_above_hull_meV_per_atom": 0, "magnetic_order": "none"}, "notes_on_the_results": {"notes": ["Aligned by the mean electrostatic potential, HSE06's valence-band top lies 0.46 eV below r²SCAN's, and its conduction-band bottom 0.20 eV above r²SCAN's, whose gap is 3.16 eV with the supercell's settings. These values leave out spin–orbit coupling, which narrows the ground state's gap by 0.19 eV. Unless it is said below, a deep level stays put while those edges move, so its depth changes by that edge's shift.", "The formation energies and levels are from single points in our DFT code with r²SCAN, at the same k-point, on the structures that VASP relaxed: the perfect cell's and the defect's at charges of +4, +3, +2, +1, 0, −1 and −2. The elements' energies are our DFT code's too, as the chemical potentials are. The structures, the spins, the orbitals that decide which states count and the relaxation that follows a capture are VASP's. So are r²SCAN's own gap and band edges above, and the energy by which the perfect crystal traps a carrier, which therefore compares only roughly with the energies here.", "The level (+4/+2) takes more than one electron at once (negative U), and there the charge +3 lies 0.28 eV higher. A charge between +2 and 0 may be stable too.", "At a charge of +2, it has 4 O at 2.31 to 2.49 Å, and 2 O atoms have moved 0.7 to 0.9 Å off their sites. At a charge of +4, it has 5 O at 2.05 to 2.24 Å, and one Pb atom has moved 1.0 Å away from it. At a charge of 0, it has 4 O at 2.29 to 2.57 Å, and one O atom has moved 1.9 Å away from it. At a charge of −1, with one unpaired electron and 50% of the atoms' spin on two Pb, it has 3 O at 2.37 to 2.50 Å, and 3 O atoms have moved 0.9 to 1.2 Å off their sites. At a charge of −2, it has 3 O at 2.44 to 2.69 Å and 1 Te at 2.94 Å, and 3 O atoms have moved 1.0 to 1.1 Å off their sites.", "From its element at 0 K, whatever else that would form, it costs 0.83 eV less.", "At a charge of +4 the defect can capture an electron from the conduction-band bottom, which frees 2.43 eV. The atoms then move, by 10.4 amu^½ Å in mass-weighted distance, and give 1.17 eV to phonons, so the emission peaks at 1.26 eV. Of that relaxation, 0.21 eV is the correction for the cell's size, mostly for the ions' polarisation beyond it. The motion and its forces are only those within the cell. By the forces that set off that motion, the phonons' mean energy is 54 meV, and so the Huang–Rhys factor is 22. That makes the band 0.59 eV wide at half its height in the cold, and 0.67 eV at 300 K. The two states' parabolas cross 0.34 eV up, which is the classical barrier to capture without light. Any error in HSE06's gap passes into these energies. This capture is at the level (+4/+3), 1.39 eV above the valence-band top and 2.43 eV below the conduction-band bottom. That isn't among the levels above, since the state at a charge of +3 misses being stable by 0.28 eV where it comes nearest. In that state, with one unpaired electron and 66% of the atoms' spin on two O and one Pb, it has 5 O at 2.28 to 2.34 Å, and one O atom has moved 0.8 Å towards it. Stiff modes rule the phonons' mean energy, and far softer ones the atoms' motion, so that Huang–Rhys factor can't be trusted. The electron is taken from its band's edge, though by this method it first traps itself in this crystal, by 0.45 eV, which would lower the zero-phonon line by as much. In our tests in GaN, this method's emission peaks were 0.15 to 0.9 eV too low.", "The spin isn't settled, since with two unpaired electrons the charge of −2 lies only about 0.05 eV higher than with none.", "O₂ is taken as no richer than at 1000 K and 1 bar, and all else is at 0 K. With the Fermi level near enough to the valence-band top its energy is below zero, so it would form until it had pushed the Fermi level back.", "The size correction reaches 1.7 eV, so the energy at a charge of +4 is less sure. By this method, the last electron at a charge of −2 is bound hardly more deeply, if at all, than one that traps itself in the perfect crystal, which gains 0.45 eV with its self-interaction avoided. So it may belong or pass to the host, and that charge may not be stable. Each charge's spin was chosen at a k-point that splits degenerate levels, and in PBEsol unless another came close there, so a higher one may be the true one. Only its likeliest places were calculated, so a lower one may have been missed. Only the nearest neighbours are listed, so longer bonds may be left out. In such a compound of Pb, HSE06's gap may be too wide as well as too narrow, and the levels' depths err with it. The edges' error also passes into the formation energies of charged states, and of those with a shallow or localised carrier.", "At some charges this Pb may be lower in a void between cations, since the search didn't start it in every void. So the values that this is likeliest to change aren't given, and the others are for the structures that were found.", "At some charges this defect may be lower with a carrier that traps itself beside it, since such a trap wasn't sought at every charge. So the values that this is likeliest to change aren't given, and the others are for the structures that were found."]}, "run_times": {"this_property": ["Our DFT code, r²SCAN single point, 9 runs: from 16 s (20 atoms, 36 k-points) to 2.2 min (81 atoms, 1 k-point, spin-polarised, charged cell) on 4 vCPUs (Intel Xeon), summing to 12 min.", "Our DFT code, HSE06 single point with band energies (20 atoms, 16 k-points, bands at 3 k-points): 86 s on 16 vCPUs (Intel Xeon).", "Our DFT code, r²SCAN single point with band energies (20 atoms, 64 k-points, bands at 4 k-points): 12 s on 4 vCPUs (AMD EPYC 9R45).", "Our DFT code, r²SCAN DFPT Γ-point phonons, permittivity and Born charges with their ground state (20 atoms, 36 k-points, further k-points of its own for the field's response): 4.5 min on 4 vCPUs (Intel Xeon Platinum 8375C).", "pydefect, finite-size charge corrections, 25 runs: 2 to 4 s each on 4 vCPUs (AMD EPYC), summing to 63 s.", "Its runs, timed or not, include those on the perfect crystal, and any on an element, but not those behind its hull of competing phases."]}}